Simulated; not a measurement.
{"formula": "Zr3O3N2", "space_group": "Cm", "property": "orbital make-up of the electronic states", "method": {"name": "r²SCAN, with Löwdin's projections of the states", "program": "our DFT code", "known_error": "In our tests on 61 crystals, our DFT code and VASP agreed within 0.05 eV on a centre and 1 point on a share nine times in ten, but another choice of orbitals often changes a share by 10 to 60% of itself, and typically moves a centre by 0.1 eV, or by 0.3 for an early metal's d and 0.7 for a metal's p."}, "notes": ["Our DFT code projects the states on free atoms' orbitals, made orthogonal by Löwdin's method, and our own script averages over energy, so counts and shares are approximate.", "A shell's centre is the mean energy of the middle 80% of its filled states, over all its element's atoms, and its marks are the means around their 10% and 90% points. Its count includes its share of the bonds, so a formally empty shell has one too.", "What a shell has below the lowest energy that is counted, as in the 2s bands of N, O and F, is left out, so its count can be short.", "Energies are from the valence-band top, and states are counted down to −12 eV. A shell may have gaps between its marks, so its centre is a mean and needn't be a level. Weight in a distant band can pull a mark far out, and the centre too.", "The shares of the highest filled and the lowest empty state are means over any states that are degenerate with them. Those within 0.3 eV can differ, since a flatter band nearby can outweigh that state.", "The rest of the states lies in shells that aren't named, such as most elements' outer s, or in no orbital, as between the atoms. Most metals' empty p shells aren't projected on, so their neighbours' counts and shares take in part of that weight.", "The remaining notes are on the crystal's structure and ground state.", "The gap in r²SCAN is typically 20 to 30% too narrow, by our tests."], "caution": "The crystal's structure or ground state is in some doubt; see the notes after the results.", "structure": {"cell": {"a": 10.695, "b": 4.01, "c": 10.71, "beta": 90.59}, "sites": [["Zr", "2a", 0, 0, 0], ["Zr", "2a", 0.0063, 0, 0.3839], ["Zr", "2a", 0.045, 0, 0.6924], ["Zr", "2a", 0.6716, 0, 0.193], ["Zr", "2a", 0.7194, 0, 0.5], ["Zr", "2a", 0.7266, 0, 0.8834], ["O", "2a", 0.1098, 0, 0.1952], ["O", "2a", 0.171, 0, 0.8634], ["O", "2a", 0.6166, 0, 0.7005], ["O", "2a", 0.8183, 0, 0.3289], ["O", "2a", 0.8206, 0, 0.0631], ["O", "2a", 0.9075, 0, 0.5561], ["N", "2a", 0.1601, 0, 0.5226], ["N", "2a", 0.565, 0, 0.3633], ["N", "2a", 0.5686, 0, 0.0188], ["N", "2a", 0.9092, 0, 0.8292]], "relaxed_in": "r²SCAN", "starting_structure": "a calculated one from the Materials Project"}, "values": {"filled_shells": {"Zr 4d": {"electrons_per_atom": 1.9, "centre_eV": -3.3, "lower_mark_eV": -4.9, "upper_mark_eV": -1.1}, "O 2p": {"electrons_per_atom": 4.9, "centre_eV": -3.52, "lower_mark_eV": -4.9, "upper_mark_eV": -1.7}, "N 2p": {"electrons_per_atom": 4.2, "centre_eV": -1.58, "lower_mark_eV": -3.7, "upper_mark_eV": -0.3}}, "shares_within_0.3_eV_of_the_valence_band_top_percent": {"N 2p": 77, "O 2p": 10, "Zr 4d": 8, "the rest": 5}, "shares_within_0.3_eV_of_the_conduction_band_bottom_percent": {"Zr 4d": 93, "O 2p": 3, "N 2p": 2, "the rest": 2}, "shares_of_the_highest_filled_state_percent": {"N 2p": 80, "O 2p": 9, "Zr 4d": 7, "the rest": 5}, "shares_of_the_lowest_empty_state_percent": {"Zr 4d": 96, "O 2p": 2, "N 2p": 1, "the rest": 1}}, "ground_state": {"method": "r²SCAN", "program": "our DFT code", "energy_above_hull_meV_per_atom": 37, "magnetic_order": "none"}, "notes_on_the_results": {"notes": ["The remaining notes are on the crystal's structure and ground state.", "Another structure of this formula, one from the Materials Project in space group Cm too but with its atoms arranged differently, lies 34 meV per atom below the crystal."]}, "run_times": {"this_property": ["Our DFT code, r²SCAN single point with density of states (16 atoms, 147 k-points, 1,350-point k-mesh for the density of states): 73 s on 16 vCPUs (AMD EPYC)."]}}